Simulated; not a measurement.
{"step": "Ir(acac)3* → Ir(CH3C(O)CC(CH3)O)(acac)2* + H*", "covered_by": "H*, 10 in the cell, or 5.5 a nm²", "abbreviations": {"acac": "acetylacetonate, C5H7O2"}, "face": "Ir(211)", "about": "Part of a network of reactions for the thermal atomic layer deposition of Ir on itself. The slab was cut from the crystal at rev-vdW-DF2's lattice (a = 3.859 Å), and is 8.5 Å thick, with its lowest 50% of atoms held. It has (111) terraces three atoms wide, between (100) steps. In rev-vdW-DF2's tests of this slab with Cl, CO and an adatom, a finer k-mesh than the energies' moved an energy of adsorption by up to 0.008 eV (0.4%), a wider cell (where the site was the same) by 0.009 eV (0.5%), and more held layers by 0.02 eV (1.2%), where the percentages are of those energies' mean size.", "method": "Plane-wave PAW DFT in our DFT code. rev-vdW-DF2 made the structures and vibrations, from starts that learned potentials proposed, and r²SCAN+rVV10, optB88-vdW and RPBE are single points on those structures. optB88-vdW is close kin to rev-vdW-DF2, so their agreement shows little. RPBE has no dispersion, so it binds large fragments too weakly, to the slab and to each other. A star marks what is adsorbed. Energies are electronic, with no zero-point energy unless they say so. PET-MAD ran with D3 dispersion. The slab is Ir120, with its lowest 60 atoms held, in a cell of 1.82 nm² by 30 Å, with a dipole correction. Its k-mesh is 2×2 shifted for structures and 2×2 shifted for energies, which are extrapolated from a Gaussian smearing of 0.2 eV. Each energy had a search for lower electronic states. rev-vdW-DF2's also tested for a magnet, and the other methods have spin only where it found one. In a bond or a structure the slab's atoms are marked (s) and the layer's (l), and z is from the slab's highest atom under the layer alone. Atoms count as bonded within 1.22 times the sum of their covalent radii plus 0.1 Å, and hollows of different stacking aren't told apart. Wavenumbers are with the slab held still, so by the reduced mass the stretch of a bond to one of its atoms is too low, by up to about half where that atom is much the lighter. The layer is held still too, so the stretch of a heavy atom's bond to one of its light atoms can be several times too low. The layer's copies are spectators, and whatever the equation names is added to them. Every structure has that same count, which stay whole on the slab but are arranged anew, and its energy is taken against the layer alone, as its own search arranged it, which needn't be the lowest way. What is added can squeeze the spectators into the rest of a small cell, which can cost more than on a wide face at this coverage. Only a metal atom that is added, bare or in a complex, may bond to spectators, and not if one of its ligands is their like. Any other bond to one counts as another species, and so as another step. Whether such a layer would form, or last at a process's temperature, isn't tested here. Each reactant and product is at its lowest found, in a cell of its own with the whole layer. But Ir(acac)3* was sought by landing the free molecule, so a lower form may lie behind a barrier. A path may pass through such a form, and the values still count from the given one.", "the_layer_alone_in_rev-vdW-DF2": {"copies_by_their_bonds": {"H to 2 Ir": 10}}, "search": "The learned potential PET-MAD began 18 scans and 40 guesses with the bonds half made, tried tops in 64 further arrangements of the spectators, and refined the lowest. A further search put DFT's top on the clean face among the spectators. DFT tried only the lowest few paths, and a lower one may exist. Moves between sites, of the spectators too, are taken to be faster than the step.", "known_errors": ["Against 15 barriers of small molecules on Ru, Rh, Ir and NiAl, derived from measurements (three are those of functionals that match molecular beams, one of them RPBE), the mean absolute error was 0.41 eV (46% of the mean size) in rev-vdW-DF2, 0.50 (55%) in r²SCAN+rVV10, 0.35 (39%) in optB88-vdW and 0.16 (18%) in RPBE. On average rev-vdW-DF2 put the 7 from the gas 0.56 eV (77%) too low, the 5 splittings on the surface 0.29 eV (31%) too low and the 3 recombinations 0.28 eV (22%) too high. In rev-vdW-DF2, 29 differences between them of over 0.2 eV (0.87 on average) were 58% off, and 86% had the right sign. So rev-vdW-DF2 missed our pass mark (0.2 eV and 25%, with differences under 50% off and 85% right in sign). RPBE met it. Trends between faces are barely tested. No measured case had a halogen, a precursor or a large ligand, or was on Mo or a silicide.", "In all 26 whole reactions that were checked against tabulated enthalpies (of metal halides, carbonyls and RuO₄), all four methods put the way from the gaseous precursor to the film too far uphill, by a mean 1.6 to 1.9 eV a molecule (47% to 57% of the mean size). Their spread doesn't show this error, and how it's shared among the steps is unknown.", "That check is of clean faces. Among spectators only two values were checked, water's binding among O on Ru and CO's barrier to burning among O on Rh (with 0.44 of a layer, against the measured 0.5), and the mean absolute error was 0.18 eV (20% of the mean size) in rev-vdW-DF2, 0.33 (37%) in r²SCAN+rVV10, 0.18 (21%) in optB88-vdW and 0.27 (30%) in RPBE. These are too few for a pass.", "A lower arrangement may exist. A fragment that is no step's reactant has seldom had such a start.", "Of 161 random states and tops on covered faces, a search twice as long from another seed found one lower by over 0.1 eV for 29 (18%), by 1.12 eV at most, and only a higher one for 25. It found one for 1 of the 2 that had none.", "In 14 random cases with no spin in the narrower cells, VASP's r²SCAN+rVV10 gave the saddles' heights over their two ends within 0.008 eV of this program's on average (1.0% of their mean size), and 0.04 eV at worst."], "outcome": "The top is a saddle that was converged on DFT's forces, with a negative curvature along its mode. DFT relaxations from its two sides gave the structures before and after it. Those could stop at 0.05 eV/Å, so either may be a shelf and no true minimum.", "top_above_the_reactants_eV": {"covered": {"rev-vdW-DF2": 0.98, "r²SCAN+rVV10": 1.02, "optB88-vdW": 1.05, "RPBE": 1.0, "range": "0.07 eV, 7% of their mean size (0.07 eV without RPBE)"}, "clean": {"rev-vdW-DF2": 0.65, "r²SCAN+rVV10": 0.43, "optB88-vdW": 0.77, "RPBE": 1.73}}, "top_above_the_free_molecule_eV": {"covered": {"rev-vdW-DF2": -0.97, "r²SCAN+rVV10": -1.7, "optB88-vdW": -0.97, "RPBE": 2.12, "range": "3.82 eV, 265% of their mean size (0.73 eV without RPBE)", "signs": "differ, but only by RPBE's"}, "clean": {"rev-vdW-DF2": -2.57, "r²SCAN+rVV10": -3.56, "optB88-vdW": -2.55, "RPBE": 1.39}}, "rise_of_the_top_from_the_clean_face_eV": {"rev-vdW-DF2": 1.6, "r²SCAN+rVV10": 1.85, "optB88-vdW": 1.58, "RPBE": 0.73, "range": "1.12 eV, 78% of their mean size (0.27 eV without RPBE)", "signs": "agree"}, "rates": {"about": "By transition-state theory, at kT/h over the highest in free energy of the top and the two sides, with no tunnelling, diffusion or count of equivalent paths. Where two fragments meet, a constant is per site, and is to be multiplied by both coverages. The adsorbate's atoms vibrate harmonically on a rigid slab, with imaginary modes and those under 50 cm⁻¹ raised to that, which understates the entropy of what is loosely bound. They leave out the layer's own vibrations and the entropy of its arrangements. The products apart have no energy here, so no rise to them is counted.", "°C": [200, 300, 400], "forward": {"rev-vdW-DF2_zero_point_change_to_the_top_eV": -0.22, "rev-vdW-DF2_prefactor_over_the_top_at_300_°C_per_s": "1.3e+13", "log10_rate_constant_per_s": {"rev-vdW-DF2": [4.9, 6.4, 7.5], "r²SCAN+rVV10": [4.5, 6.0, 7.2], "optB88-vdW": [4.2, 5.9, 7.0], "RPBE": [4.8, 6.3, 7.4], "range": [0.7, 0.5, 0.5], "range_without_RPBE": [0.7, 0.5, 0.5]}}, "from_the_gas": {"about": "Of an ideal gas that is trapped at every collision, and then either leaves or takes this step, on 15 sites a nm². It assumes a free way to where the path begins, which may be a ready hole in the layer, so the real chance may be orders of magnitude lower.", "collisions_per_site_and_s_at_10_Pa": [3600.0, 3300.0, 3100.0], "log10_chance_per_collision_if_the_way_in_is_free": {"rev-vdW-DF2": [0.0, 0.0, -0.2], "r²SCAN+rVV10": [0.0, 0.0, 0.0], "optB88-vdW": [0.0, 0.0, -0.2], "RPBE": [-29.1, -25.4, -22.8], "range": [29.1, 25.4, 22.8], "range_without_RPBE": [0.0, 0.0, 0.2]}}}, "in_rev-vdW-DF2": {"apart": {"Ir(acac)3*": "C to 1 Ir (×3); O to 1 Ir", "H*": "H to 2 Ir"}, "along_the_path": {"before": {"eV_against_the_top_on_the_structures_mesh": -0.95, "parting_C8–H9_Å": 1.1, "bonded": "C to 1 Ir (×3); O to 1 Ir"}, "top": {"eV_against_the_top_on_the_structures_mesh": 0.0, "parting_C8–H9_Å": 1.65, "bonded": "C to 1 Ir (×3); H to 2 Ir; O to 1 Ir"}, "after": {"eV_against_the_top_on_the_structures_mesh": -0.49, "parting_C8–H9_Å": 2.68, "bonded": "C to 2 Ir; H to 2 Ir; C to 1 Ir (×2); O to 1 Ir"}}, "at_the_top": {"bonds_to_the_slab_Å": {"C8–Ir(s)": [2.07], "H9–Ir(s)": [1.89, 1.89], "C20–Ir(s)": [2.17], "O21–Ir(s)": [2.1], "C22–Ir(s)": [2.18]}, "own_bonds_Å": {"C2–C6": 1.5, "Ir1–O7": 2.02, "C6–O7": 1.28, "C6–C8": 1.45, "C8–C10": 1.41, "C10–C11": 1.5, "Ir1–O15": 2.02, "C10–O15": 1.3, "C16–C20": 1.5, "Ir1–O21": 2.06, "C20–O21": 1.41, "C20–C22": 1.45, "C22–C24": 1.46, "C24–C25": 1.5, "Ir1–O29": 2.03, "C24–O29": 1.27, "C30–C34": 1.5, "Ir1–O35": 2.01, "C34–O35": 1.29, "C34–C36": 1.4, "C36–C38": 1.4, "C38–C39": 1.5, "Ir1–O43": 2.0, "C38–O43": 1.28}, "bader_charge_e": -0.07, "bader_charges_e": {"Ir1": 1.57, "C2": 0.01, "C6": 0.76, "O7": -1.04, "C8": -0.22, "C10": 0.71, "C11": 0.01, "O15": -1.04, "C16": 0.03, "C20": 0.41, "O21": -0.99, "C22": -0.11, "C24": 0.8, "C25": 0.01, "O29": -1.04, "C30": 0.03, "C34": 0.72, "O35": -1.06, "C36": -0.05, "C38": 0.73, "C39": 0.03, "O43": -1.04}, "work_function_eV": {"the_layer_alone": 5.71, "with_it": 4.15}, "wavenumbers_cm-1": "919i 21i 27 39 46 57 65 66 77 78 95 111 114 122 142 150 165 169 182 190 201 211 213 226 233 239 250 257 260 267 275 298 310 327 358 368 373 419 429 441 461 468 476 514 523 538 594 606 624 630 648 649 651 677 682 693 774 775 816 871 881 927 928 945 970 978 987 989 1000 1002 1005 1007 1011 1016 1018 1021 1070 1093 1187 1192 1219 1231 1266 1325 1334 1334 1336 1337 1350 1353 1363 1386 1388 1393 1399 1403 1405 1408 1415 1422 1422 1425 1425 1430 1440 1455 1491 1519 1528 2902 2902 2913 2919 2955 2962 2980 2984 2989 2990 2994 3008 3015 3021 3025 3040 3046 3056 3056 3114", "to_the_nearest_spectators_Å": ["H5–H(l) 2.39", "H9–H(l) 2.72", "H27–H(l) 3.21"], "structure_Å": "Ir1 0.00 0.00 3.72; C2 -1.42 -3.75 2.45; H3 -1.00 -4.57 1.84; H4 -1.49 -4.10 3.49; H5 -2.43 -3.50 2.11; C6 -0.54 -2.54 2.46; O7 -1.10 -1.49 2.92; C8 0.85 -2.56 2.09; H9 1.36 -3.93 1.31; C10 1.88 -1.98 2.86; C11 3.33 -2.22 2.59; H12 3.49 -3.15 2.02; H13 3.72 -1.39 1.98; H14 3.88 -2.24 3.53; O15 1.63 -1.19 3.87; C16 2.25 2.68 2.11; H17 2.30 3.76 1.91; H18 2.97 2.17 1.45; H19 2.53 2.48 3.16; C20 0.87 2.14 1.88; O21 0.80 0.74 1.97; C22 -0.32 2.89 2.23; H23 -0.17 3.96 2.45; C24 -1.52 2.36 2.85; C25 -2.79 3.15 2.81; H26 -3.38 2.98 3.72; H27 -3.39 2.82 1.95; H28 -2.58 4.22 2.66; O29 -1.58 1.25 3.47; C30 1.83 2.80 6.38; H31 1.79 2.92 7.47; H32 2.87 2.64 6.07; H33 1.49 3.73 5.90; C34 0.99 1.64 5.91; O35 1.02 1.46 4.64; C36 0.25 0.88 6.83; H37 0.33 1.18 7.88; C38 -0.56 -0.22 6.56; C39 -1.28 -0.93 7.68; H40 -2.36 -0.89 7.51; H41 -0.99 -1.99 7.69; H42 -1.05 -0.48 8.66; O43 -0.79 -0.74 5.41; Ir(s) 0.93 -2.62 0.02; Ir(s) 1.46 -5.30 0.01; Ir(s) -0.15 2.77 0.06; Ir(s) 0.38 0.10 0.01; H(l) -3.94 -3.59 0.26; H(l) 2.20 -6.51 1.10; H(l) -5.57 4.46 0.25"}}, "notes": ["In RPBE the reactant lies above the free molecule at this structure, so barriers and rates from that state mean little there."], "doubts": ["The barrier to getting through the layer from the gas has no estimate here, and may be what limits this step."], "run_times": ["a search for a fragment's layers with the learned potential PET-MAD (163 atoms): 3,599 s on 16 vCPUs (AMD EPYC).", "anneals by molecular dynamics, and relaxations with a learned potential, and not DFT (130 atoms): 64 s on one shared H100.", "relaxations with a learned potential, and not DFT (130 atoms): 1 s on one shared H100.", "rev-vdW-DF2 relaxation of a slab in our DFT code, 4 runs (130 atoms): 131 to 173 s each on 16 vCPUs (AMD EPYC).", "rev-vdW-DF2 single point on a slab in our DFT code, with a search for lower electronic states, 4 runs (130 to 173 atoms): 92 to 857 s each on 16 vCPUs (AMD EPYC, Intel Xeon).", "a search for a fragment's poses with the learned potential PET-MAD (163 atoms): 3,095 s on 16 vCPUs (AMD EPYC).", "a search for a step's saddles with the learned potential PET-MAD, 3 runs (163 to 173 atoms): 465 to 3,049 s each on 16 vCPUs (Intel Xeon).", "a search for a fragment's poses among spectators with the learned potential PET-MAD (173 atoms): 1,649 s on 16 vCPUs (AMD EPYC).", "rev-vdW-DF2 search for a saddle and its ends in our DFT code, with the learned potential PET-MAD choosing the steps, 3 runs (173 atoms): 1,737 to 7,771 s each on 16 vCPUs (AMD EPYC, Intel Xeon).", "r²SCAN+rVV10 single point on a slab in our DFT code, with a search for lower electronic states, 2 runs (130 to 173 atoms): 261 to 484 s each on 16 vCPUs (AMD EPYC).", "optB88-vdW single point on a slab in our DFT code, with a search for lower electronic states, 2 runs (130 to 173 atoms): 151 to 311 s each on 16 vCPUs (AMD EPYC, Intel Xeon).", "RPBE single point on a slab in our DFT code, with a search for lower electronic states, 2 runs (130 to 173 atoms): 80 to 109 s each on 16 vCPUs (AMD EPYC).", "rev-vdW-DF2 force constants of an adsorbate by finite differences in our DFT code, 8 runs (173 atoms): 1,669 to 4,899 s each on 16 vCPUs (AMD EPYC, Intel Xeon)."]}